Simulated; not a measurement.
{"formula": "C10H22MgO2", "space_group": "C2/c", "property": "point defect", "of": {"defect": "C vacancy", "site_is_one_of": [["C", "8f", 0.082, 0.0619, 0.5976], ["C", "8f", 0.0959, -0.0011, 0.4861], ["C", "8f", 0.1349, 0.4737, 0.8776], ["C", "8f", 0.1433, 0.3577, 0.304], ["C", "8f", 0.1566, 0.4259, 0.1913]]}, "method": {"name": "r²SCAN+rVV10 supercell at one k-point, searched from several starting structures in PBEsol, corrected for its size, and set against HSE06's band edges", "program": "VASP 6.6.1, with our DFT code for the band edges and the permittivity, and pydefect 0.10.1 for the correction"}, "notes": ["Only the nearest neighbours are listed, so longer bonds may be left out.", "The remaining notes are on the crystal's structure and ground state.", "The gap in r²SCAN+rVV10 is typically 20 to 30% too narrow, by our tests."], "caution": "Some of these results are doubtful; see the notes after them.", "structure": {"cell": {"a": 13.954, "b": 7.131, "c": 12.205, "beta": 110.36}, "sites": [["Mg", "4e", 0, 0.2077, 0.25], ["H", "8f", 0.068, 0.2132, 0.5961], ["H", "8f", 0.0652, 0.392, 0.8344], ["H", "8f", 0.084, 0.529, 0.6254], ["H", "8f", 0.1127, 0.1512, 0.9886], ["H", "8f", 0.1329, 0.4852, 0.4633], ["H", "8f", 0.1491, 0.0272, 0.6732], ["H", "8f", 0.1567, 0.0781, 0.4704], ["H", "8f", 0.1873, 0.3164, 0.15], ["H", "8f", 0.2125, 0.279, 0.3544], ["H", "8f", 0.1986, 0.3726, 0.8939], ["H", "8f", 0.2084, 0.5478, 0.2038], ["C", "8f", 0.082, 0.0619, 0.5976], ["C", "8f", 0.0959, -0.0011, 0.4861], ["C", "8f", 0.1349, 0.4737, 0.8776], ["C", "8f", 0.1433, 0.3577, 0.304], ["C", "8f", 0.1566, 0.4259, 0.1913], ["O", "8f", 0.0038, 0.0338, 0.3877]], "relaxed_in": "r²SCAN+rVV10", "starting_structure": "a measured one from the Crystallography Open Database"}, "values": {"stable_charges": null, "transition_levels": null, "formation_energy_with_fermi_level_at_valence_band_top_eV": null, "formation_energy_with_fermi_level_in_mid_gap_eV": null}, "ground_state": {"method": "r²SCAN+rVV10", "program": "our DFT code", "energy_above_hull_meV_per_atom": 246, "magnetic_order": "none"}, "notes_on_the_results": {"notes": ["Charges from +2 to −2 were calculated, in a supercell of 210 atoms whose images lie 12.2 Å apart. There, at one mean-value k-point, away from Γ, VASP relaxed 19 defect structures with PBEsol, and then, with r²SCAN+rVV10, the best at each charge that the defect held. A relaxation stops, often at its first step in the second functional, once it is predicted to gain under 4 meV more in the first or 8 meV in the second, and that gain is counted. One that runs out of steps may have up to 50 meV left. The size correction (after Kumagai and Oba) uses a static permittivity of 3.0 to 3.5 by axis. Of the five sites that C has, only three were calculated.", "The band edges are HSE06's, by our DFT code, 4.6 eV apart. Aligned by the mean electrostatic potential, HSE06's valence-band top lies 0.49 eV below r²SCAN+rVV10's, and its conduction-band bottom 0.50 eV above r²SCAN+rVV10's, whose gap is 3.59 eV with the supercell's settings. Unless it is said below, a deep level stays put while those edges move, so its depth changes by that edge's shift.", "The defect's levels aren't settled, since at a charge of +2, 0, −1 and −2 a run didn't finish or didn't settle.", "The study goes on without counting those runs of the defect, so none of the numbers below is settled. That leaves no calculated state at a charge of +2 and −1, though one there may be stable. It may lie far lower, so any formation energy below may be far too high, and any charge beyond those that were calculated is a guess. As the Fermi level rises through the gap, the defect's charge goes from 0 to −2. (0/−2) isn't settled: at a charge of −1, a state that holds its hole may be missing. Whatever that state's energy, the charges 0 and −2 cross 3.30 eV above the valence-band top and 1.27 eV below the conduction-band bottom. The charge of 0 may not be stable at all, since the state at a charge of −1 may lie lower.", "At a charge of 0, one H atom nearby moves 1.4 Å, and then has 1 H at 0.75 Å, while 2 other H atoms move 1.1 to 1.2 Å, and 4 atoms have between them formed 1 H–H bond of 0.75 Å and 1 C–O bond of 1.44 Å. At a charge of −2, one H atom nearby moves 2.5 Å away from the site, and then has 1 C at 1.12 Å, while 3 other H atoms move 1.5 to 2.4 Å, and two H have formed a bond of 0.76 Å.", "Formation energy, not settled: 1.00 eV with the Fermi level in mid-gap (1.00 eV at the valence-band top and −1.54 eV at the conduction-band bottom), with a chemical potential, counted from the element at 0 K, of 0.00 eV for C, in equilibrium with elemental C and solid CH₄ from the Materials Project. By these energies the crystal can't form from H₂ and O₂ at 1000 K and 1 bar (−0.71 eV for H and −1.10 eV for O), so, of the growths that its competing phases allow, the one that needs the least of those gases is taken, whether or not it is the best. Where the energy is below zero, the defect would form until it had moved the Fermi level. These energies put the crystal 246 meV per atom above its competing phases of other formulas, so it is taken as level with them, which narrows the chemical potentials' range or fixes them.", "At a charge of +2, 0, −1 and −2 at least one starting structure didn't settle, or rearranged the whole cell, and is left out. It didn't settle on every site, so a lower one may have been missed.", "These further numbers aren't settled. With a calculated band mass of 12 free-electron masses, a hydrogen-like model would bind the hole at a charge of −1 by roughly 62 eV, though it doesn't hold for so tight an orbit.", "The remaining notes are on the crystal's structure and ground state.", "Its volume ends 6% smaller than in the measured structure from which it began. The calculation leaves out thermal and zero-point expansion."], "on_the_method": {"known_error": "This sort of defect wasn't checked systematically, but donors' levels deeper than 0.1 eV were 0.4 eV from measured ones on average, and anion vacancies' 0.6 eV; formation energies were 0.5 eV off for Schottky and Frenkel pairs, nearly all in halides, and a like calculation of neutral oxygen vacancies was 0.8 eV off."}}, "run_times": {"this_property": ["Our DFT code, r²SCAN single point, 2 runs (70 atoms): 8 s (24 k-points) and 13 s (72 k-points) on 16 vCPUs (AMD EPYC).", "Our DFT code, r²SCAN single point with band energies, 3 runs (70 atoms, 24 k-points): from 11 s (bands at 15 k-points) to 21 s (bands at 61 k-points) on 16 vCPUs (AMD EPYC), summing to 49 s.", "Our DFT code, HSE06 single point with band energies (70 atoms, 15 k-points, bands at 3 k-points): 3.5 min on 16 vCPUs (AMD EPYC).", "Our DFT code, r²SCAN single point with band energies (70 atoms, 32 k-points, bands at 4 k-points): 10 s on 16 vCPUs (AMD EPYC).", "Our DFT code, r²SCAN DFPT Γ-point phonons, permittivity and Born charges with their ground state (70 atoms, 24 k-points, further k-points of its own for the field's response): 2.6 min on 16 vCPUs (AMD EPYC).", "pydefect, finite-size charge corrections, 9 runs: 3 to 4 s each on 4 vCPUs, summing to 30 s.", "Its runs, timed or not, include those on the perfect crystal, and any on an element, but not those behind its hull of competing phases."]}}